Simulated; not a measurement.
{"material": "amorphous SiO₂/largely crystalline HfO₂ with an oxide layer of 50% Nd and 50% Sc", "family": "dipole layers between amorphous silica and largely crystalline hafnia", "design": {"dopant": "Sc", "codopant": "Nd", "share": 50}, "added_cations_1e14_per_cm2": {"Nd": 3.63, "Sc": 3.63}, "method": "Learned potentials made this structure. NEP89 quenched the two films, and PET-MAD relaxed them, and then, with every mass set to 25 u, melted the middle of the stack at 5000 K, held it at 3200 K for 4.5 ps, cooled it to 1400 K in 9 ps and then to 100 K, and relaxed it. r²SCAN in our DFT code at 500 eV (PAW, Γ point, dipole correction) then relaxed it for up to 12 steps, towards 0.12 eV/Å. Atoms tagged 0 stayed where the potentials put them, and those tagged 2 moved as one body. The undoped stacks' and crystalline oxides' values were calculated beforehand in our DFT code, with the same PAW files. A threshold shift is the vacuum step of a blank, which is the same stack with a layer of HfO₂, less this stack's. The learned potential is poor for open 4f shells, so it melted La in place of Nd, and only the DFT relaxation tells the two apart. There Nd is trivalent, with its 4f electrons held in the core, so their levels are left out of the gap.", "check_against_measurements": "This method missed its check: for six elements, differences between mean shifts were 0.32 V off, where 0.25 was allowed and predicting no change gives 0.44. That supports a large change's direction, and not its size. The other quantities are unchecked. No measured shift was compared for Nd. Measured with Sc alone, in other stacks: −0.05 V for a whole film of its oxide, with fixed charge taken out (Adachi et al., ECS Transactions 11(4), 157, 2007).", "limits": "There is no silicon channel, gate metal or fixed charge, and the layer was put at the interface by hand. The potentials have no explicit long-range electrostatics. PET-MAD's energies favour large dipoles more than r²SCAN's do, so it probably exaggerates differences between layers. The slab's free faces can set its gap. The melt's height is fixed by an assumed volume for each oxide, which the added thickness mostly repeats.", "note": "This is one small glass. Its step scatters from glass to glass by 0.6 to 1.2 V, depending on the layer, so only the mean of many is a prediction. A state's shares are as our DFT code divides it among the atoms, and another division would give other shares.", "caution": "Some of these results are doubtful; see the notes after them.", "zero_of_the_shifts": "The blank only adds HfO₂ to HfO₂, which should shift nothing, yet its vacuum step lies 0.26 ± 0.05 V from that of the stack with no layer, for an unknown cause. So the zero of these shifts is unsure by about that much, and those from the blank were mostly more negative than the measured ones.", "threshold_shift_of_all_cells_V": {"mean": -0.433, "standard_error": 0.063, "cells": 128, "mean_from_the_stack_with_no_layer": -0.168}, "r2SCAN": {"vacuum_step_hafnia_less_silica_eV": -0.769, "slab_gap_eV": 4.03, "highest_filled_state_shares": {"O": 0.95, "Si": 0.04, "Hf": 0.0, "Sc": 0.0, "Nd": 0.01}, "lowest_empty_state_shares": {"O": 0.4, "Si": 0.0, "Hf": 0.57, "Sc": 0.02, "Nd": 0.0}, "threshold_shift_V": -0.908, "largest_force_left_eV_per_angstrom": 0.317, "dopants": {"Nd": {"effective_coordination_number": 5.77, "oxygen_bond_angstrom": 2.368, "share_of_its_oxygens_on_Si": 0.27, "share_of_its_oxygens_on_Hf": 0.68}, "Sc": {"effective_coordination_number": 4.45, "oxygen_bond_angstrom": 2.053, "share_of_its_oxygens_on_Si": 0.39, "share_of_its_oxygens_on_Hf": 0.72}}, "Si_O_Si_bridges": 41, "oxygens_on_one_Si": 14, "O_O_bonds": 0}, "structure_from_the_learned_potentials": {"cell_angstrom": [10.5, 10.5, 29.0], "elements": "O O O O Si O O Si Si Si O O Si O O O O Si Si O O O O O Si Si O Si O O O O O Si Si Si O Si Si Si Si O O O O O O Si O O O O O O O O O O Si Si Si O O Si O O Si O O O Si O O O Hf O O Hf O O O Hf O O Hf O Hf Hf O O O O Hf Hf Hf O O O Hf Hf O O O O O O O Hf Hf Hf Hf O O Hf Hf O O O O Hf O O Hf Hf O Hf O Hf O O O Hf O O O O O O Hf O O O O O Sc Sc O O O O Nd O Sc Nd O Sc O Nd O O O O Nd O", "tags": "01001011111001110110111010011010100000000111001001101010000100000110111021211212122221222112111221122222221111111222111112112112121212122222121111111111111111111111", "positions_angstrom": [[6.782, 2.084, 7.379], [7.608, 8.263, 10.613], [2.41, 1.189, 8.176], [6.141, 0.869, 5.139], [4.338, 3.327, 16.883], [6.708, 7.78, 6.407], [7.531, 8.809, 13.247], [9.545, 0.683, 11.761], [10.01, 5.437, 9.657], [6.652, 8.515, 11.928], [2.628, 2.961, 12.027], [4.824, 8.987, 5.26], [7.979, 6.825, 6.826], [0.807, 1.952, 18.259], [4.677, 6.071, 9.896], [10.484, 4.444, 10.762], [10.348, 5.186, 8.061], [2.508, 0.339, 9.571], [8.542, 7.284, 9.736], [9.706, 1.882, 7.781], [1.469, 0.468, 10.749], [2.75, 8.932, 12.32], [10.181, 7.178, 10.091], [5.014, 4.557, 7.576], [5.296, 0.701, 10.915], [10.426, 5.354, 6.445], [1.465, 5.712, 5.994], [1.378, 2.471, 12.973], [2.188, 9.23, 9.19], [2.702, 5.34, 8.271], [8.338, 5.663, 9.876], [10.083, 3.88, 5.889], [10.486, 1.928, 12.224], [9.359, 0.531, 8.616], [7.016, 2.098, 5.766], [4.957, 0.007, 5.867], [5.346, 5.989, 5.317], [6.513, 0.741, 8.236], [1.21, 9.049, 7.899], [5.143, 7.518, 5.927], [9.977, 2.309, 6.235], [5.635, 7.262, 12.05], [3.118, 6.399, 12.108], [0.676, 3.808, 13.644], [9.336, 6.486, 5.95], [7.905, 10.429, 8.254], [4.0, 0.299, 10.103], [2.366, 6.455, 7.144], [0.948, 1.643, 5.9], [5.82, 9.957, 11.835], [6.309, 1.152, 9.766], [7.331, 5.355, 7.015], [0.822, 7.467, 12.944], [8.602, 1.874, 5.426], [4.006, 3.568, 9.859], [1.222, 7.476, 7.69], [6.362, 3.542, 5.366], [3.753, 7.246, 6.79], [2.174, 0.802, 6.58], [4.599, 6.116, 11.541], [5.979, 4.816, 6.296], [10.334, 9.829, 8.175], [5.356, 10.391, 7.465], [4.13, 4.898, 8.892], [1.809, 9.721, 6.552], [4.913, 4.59, 12.062], [4.099, 3.289, 11.486], [3.577, 0.885, 5.76], [9.405, 0.81, 10.16], [8.092, 0.99, 12.34], [2.457, 7.537, 13.099], [8.545, 7.534, 8.145], [7.689, 5.716, 22.034], [5.938, 7.204, 16.423], [2.437, 6.835, 22.331], [2.467, 7.086, 20.23], [9.116, 7.91, 15.518], [9.439, 1.584, 22.332], [2.53, 1.893, 20.209], [7.687, 8.242, 21.842], [9.225, 4.259, 15.842], [4.187, 4.252, 23.431], [4.179, 2.995, 21.848], [5.937, 8.208, 23.794], [2.437, 1.587, 22.332], [5.905, 7.111, 20.054], [5.939, 6.834, 22.326], [4.186, 9.501, 23.429], [2.44, 5.401, 23.861], [7.514, 2.295, 14.465], [3.036, 3.227, 16.039], [0.684, 8.242, 21.845], [7.796, 8.515, 19.77], [5.935, 0.608, 18.602], [4.224, 3.327, 19.84], [5.94, 5.4, 23.855], [0.685, 2.993, 21.85], [5.947, 9.645, 19.969], [7.796, 2.961, 16.296], [5.938, 1.584, 22.331], [9.438, 2.957, 23.803], [2.435, 8.209, 23.8], [5.937, 0.148, 23.858], [2.438, 0.15, 23.859], [4.187, 0.47, 22.039], [7.687, 2.992, 21.847], [5.907, 4.453, 19.9], [5.979, 6.083, 18.244], [7.694, 3.444, 19.708], [0.698, 3.346, 19.689], [4.155, 8.544, 19.76], [5.046, 1.979, 11.882], [2.434, 9.594, 20.017], [0.687, 9.497, 23.43], [7.688, 9.497, 23.428], [9.438, 0.147, 23.859], [7.707, 7.341, 18.136], [0.967, 7.228, 18.13], [4.015, 7.258, 18.151], [9.549, 0.702, 18.401], [9.456, 7.204, 20.181], [7.688, 0.467, 22.041], [2.443, 5.909, 18.564], [9.405, 7.889, 13.559], [9.437, 8.206, 23.797], [0.637, 8.499, 19.693], [0.688, 9.974, 18.171], [7.689, 4.25, 23.427], [2.502, 4.44, 19.991], [9.437, 5.4, 23.857], [5.826, 1.834, 20.219], [0.688, 4.249, 23.434], [8.721, 6.226, 13.01], [5.936, 2.96, 23.799], [9.456, 4.398, 19.589], [0.688, 0.466, 22.04], [0.69, 5.714, 22.041], [2.436, 2.959, 23.804], [9.44, 6.833, 22.328], [4.179, 8.244, 21.845], [7.449, 2.049, 18.245], [4.187, 5.718, 22.04], [9.428, 1.908, 20.104], [1.035, 4.57, 17.918], [7.447, 8.584, 16.38], [6.884, 0.602, 13.817], [10.003, 9.674, 12.234], [9.268, 1.506, 16.558], [7.635, 9.956, 18.031], [4.226, 4.684, 17.916], [4.22, 8.626, 15.99], [7.423, 4.661, 17.884], [2.376, 0.579, 18.693], [9.538, 5.881, 17.539], [2.983, 7.468, 14.601], [1.157, 9.006, 11.245], [6.198, 9.953, 15.469], [9.115, 4.059, 12.688], [1.728, 1.478, 14.161], [4.189, 10.024, 18.104], [9.409, 9.702, 19.897], [5.757, 3.259, 16.21], [0.805, 2.818, 15.87], [4.315, 2.132, 18.108]]}, "structure_after_r2SCAN": {"cell_angstrom": [10.5, 10.5, 29.0], "elements": "O O O O Si O O Si Si Si O O Si O O O O Si Si O O O O O Si Si O Si O O O O O Si Si Si O Si Si Si Si O O O O O O Si O O O O O O O O O O Si Si Si O O Si O O Si O O O Si O O O Hf O O Hf O O O Hf O O Hf O Hf Hf O O O O Hf Hf Hf O O O Hf Hf O O O O O O O Hf Hf Hf Hf O O Hf Hf O O O O Hf O O Hf Hf O Hf O Hf O O O Hf O O O O O O Hf O O O O O Sc Sc O O O O Nd O Sc Nd O Sc O Nd O O O O Nd O", "tags": "01001011111001110110111010011010100000000111001001101010000100000110111021211212122221222112111221122222221111111222111112112112121212122222121111111111111111111111", "positions_angstrom": [[6.782, 2.084, 7.379], [7.711, 8.298, 10.61], [2.41, 1.189, 8.176], [6.141, 0.869, 5.139], [4.566, 4.413, 16.406], [6.708, 7.78, 6.407], [7.559, 8.831, 13.256], [9.566, 0.836, 11.768], [10.22, 5.558, 9.628], [6.728, 8.511, 11.932], [2.687, 2.848, 11.998], [4.824, 8.987, 5.26], [7.979, 6.825, 6.826], [1.03, 3.104, 17.845], [4.619, 6.071, 9.93], [10.878, 4.601, 10.645], [10.348, 5.186, 8.061], [2.482, 0.378, 9.579], [8.628, 7.314, 9.748], [9.706, 1.882, 7.781], [1.344, 0.475, 10.661], [2.86, 9.103, 12.129], [10.294, 7.302, 10.011], [5.014, 4.557, 7.576], [5.312, 0.672, 10.925], [10.426, 5.354, 6.445], [1.465, 5.712, 5.994], [1.422, 2.649, 13.035], [2.231, 9.259, 9.16], [2.702, 5.34, 8.271], [8.548, 5.679, 9.967], [10.083, 3.88, 5.889], [10.567, 1.994, 12.31], [9.359, 0.531, 8.616], [7.016, 2.098, 5.766], [4.957, 0.007, 5.867], [5.346, 5.989, 5.317], [6.513, 0.741, 8.236], [1.21, 9.049, 7.899], [5.143, 7.518, 5.927], [9.977, 2.309, 6.235], [5.801, 7.183, 12.011], [3.261, 6.566, 12.29], [0.808, 4.13, 13.356], [9.336, 6.486, 5.95], [7.905, 10.429, 8.254], [3.929, 0.474, 10.197], [2.366, 6.455, 7.144], [0.948, 1.643, 5.9], [5.812, 9.849, 11.668], [6.28, 1.161, 9.754], [7.331, 5.355, 7.015], [0.985, 7.726, 13.0], [8.602, 1.874, 5.426], [4.043, 3.55, 9.838], [1.222, 7.476, 7.69], [6.362, 3.542, 5.366], [3.753, 7.246, 6.79], [2.174, 0.802, 6.58], [4.638, 6.145, 11.586], [5.979, 4.816, 6.296], [10.334, 9.829, 8.175], [5.356, 10.391, 7.465], [4.13, 4.898, 8.892], [1.809, 9.721, 6.552], [4.878, 4.589, 12.071], [4.112, 3.288, 11.458], [3.577, 0.885, 5.76], [9.347, 0.909, 10.16], [8.121, 1.196, 12.392], [2.629, 7.841, 13.124], [8.545, 7.534, 8.145], [7.929, 6.945, 21.586], [6.116, 8.276, 16.006], [2.677, 8.064, 21.883], [2.71, 8.286, 19.777], [9.317, 8.595, 15.383], [9.679, 2.812, 21.884], [2.76, 3.089, 19.757], [7.927, 9.471, 21.394], [9.568, 5.398, 15.554], [4.427, 5.48, 22.983], [4.419, 4.224, 21.4], [6.178, 9.437, 23.346], [2.677, 2.815, 21.884], [6.123, 8.312, 19.637], [6.179, 8.063, 21.878], [4.426, 10.73, 22.981], [2.68, 6.63, 23.413], [7.812, 3.442, 13.995], [3.302, 4.398, 15.495], [0.924, 9.47, 21.397], [8.009, 9.699, 19.311], [6.17, 1.752, 18.116], [4.448, 4.49, 19.383], [6.18, 6.629, 23.406], [0.925, 4.221, 21.402], [6.176, 10.856, 19.523], [8.088, 4.13, 15.893], [6.178, 2.813, 21.883], [9.678, 4.185, 23.354], [2.675, 9.437, 23.352], [6.177, 1.377, 23.409], [2.678, 1.379, 23.41], [4.427, 1.698, 21.591], [7.927, 4.221, 21.399], [6.132, 5.65, 19.463], [6.202, 7.21, 17.853], [7.908, 4.587, 19.273], [0.943, 4.52, 19.267], [4.388, 9.724, 19.313], [5.16, 2.009, 11.907], [2.68, 10.795, 19.563], [0.927, 10.726, 22.982], [7.928, 10.725, 22.98], [9.678, 1.376, 23.411], [7.889, 8.448, 17.733], [1.186, 8.379, 17.718], [4.258, 8.39, 17.726], [9.781, 1.87, 17.965], [9.688, 8.398, 19.72], [7.928, 1.696, 21.592], [2.673, 7.081, 18.114], [9.507, 8.15, 13.475], [9.677, 9.434, 23.349], [0.87, 9.69, 19.244], [0.919, 11.133, 17.736], [7.929, 5.479, 22.979], [2.756, 5.642, 19.554], [9.677, 6.628, 23.408], [6.072, 3.034, 19.737], [0.928, 5.478, 22.986], [8.879, 6.505, 12.792], [6.177, 4.188, 23.351], [9.674, 5.553, 19.183], [0.928, 1.694, 21.591], [0.93, 6.943, 21.593], [2.676, 4.188, 23.356], [9.68, 8.062, 21.88], [4.419, 9.473, 21.397], [7.739, 3.164, 17.82], [4.427, 6.947, 21.592], [9.674, 3.086, 19.675], [1.279, 5.711, 17.502], [7.632, 9.558, 15.903], [6.791, 1.827, 13.616], [9.997, 9.798, 12.178], [9.519, 2.69, 16.113], [7.832, 11.068, 17.531], [4.492, 5.777, 17.431], [4.388, 9.646, 15.601], [7.627, 5.764, 17.424], [2.617, 1.744, 18.215], [9.763, 7.024, 17.258], [3.174, 8.036, 14.602], [1.164, 9.032, 11.194], [6.319, 11.001, 15.041], [9.306, 4.405, 12.385], [1.811, 2.009, 14.421], [4.434, 11.123, 17.617], [9.615, 10.89, 19.438], [6.002, 4.142, 15.782], [1.06, 4.035, 15.628], [4.456, 3.249, 17.658]]}, "notes_on_the_results": {"known_limit": "Where our DFT code holds a lanthanide's 4f shell in the core, it uses pslibrary's PAW files with an added f projector. That projector was set by agreement with VASP, so a repeat in VASP isn't wholly independent. "}, "run_times": ["melt and quench of 2 cells with the learned potential PET-MAD, 64 runs (164 atoms): 2,202 to 6,378 s each on 4 vCPUs (AMD EPYC, Intel Xeon).", "r²SCAN relaxation in our DFT code, 128 runs (164 atoms): 132 to 704 s each on 16 vCPUs (AMD EPYC, Intel Xeon).", "HSE06 single point in our DFT code, 4 runs (164 atoms): 435 to 778 s each on 16 vCPUs (AMD EPYC)."]}